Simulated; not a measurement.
{"formula": "ZrSnCl6", "space_group": "P-31c", "property": "refractive index and optical absorption", "method": {"name": "r²SCAN+rVV10 by independent particles, moved to HSE06's gap, without excitons, local fields, phonons or spin–orbit coupling", "program": "dft", "known_error": "In our tests on 54 crystals with direct gaps over 1.2 eV, it missed the refractive index measured below the gap by 3% on average, while Abbe numbers were about a quarter too high, and absorption near the edge was often only half the measured."}, "notes": ["Local fields would lower the index and the absorption most for light polarised perpendicular to its layers. In our tests on four layered semiconductors, that index less the one within the layers was 0.2 to 0.6 too high, so a large birefringence may be half the real one, and a small one many times too small or of the wrong sign.", "The onsets share the error of HSE06's gap. In our tests on 31 oxides and halides of Zn, Cd, Ga, In, Ge, Sn or Sb, HSE06's gap was nearly always narrower than the measured one, by 0.55 eV on average.", "Coordinates of k are in the reciprocal axes of the conventional cell.", "The remaining notes are on the crystal's structure and ground state.", "The gap of a halide in r²SCAN+rVV10 is typically 25 to 35% too narrow, by our tests."], "caution": "The crystal's structure or ground state is in some doubt; see the notes after the results.", "structure": {"cell": {"a": 6.874, "c": 11.442}, "sites": [["Zr", "2c", "1/3", "2/3", 0.25], ["Sn", "2a", 0, 0, 0.25], ["Cl", "12i", 0.0396, 0.3695, 0.1256]], "relaxed_in": "r²SCAN+rVV10", "starting_structure": "a guess, made by putting other elements into another crystal's structure, and relaxing or resizing it with learned potentials"}, "values": {"refractive_index_at_long_wavelengths": 2.02, "electronic_permittivity": 4.07, "refractive_index_at_589_nm": 2.12, "refractive_index_at_589_nm_by_polarisation": {"across c": 2.2, "along c": 1.97}, "birefringence_at_long_wavelengths": 0.159, "birefringence_at_589_nm": 0.225, "abbe_number": 11, "onset_of_direct_absorption_at_1_per_μm_eV": 3.6, "onset_above_band_gap_eV": 0.04, "onset_of_direct_absorption_at_10_per_μm_eV": 3.6, "direct_absorption_at_589_nm_per_μm": 0, "efficiency_of_an_ideal_solar_cell_0.5_μm_thick_by_direct_absorption_percent": 0.9}, "ground_state": {"method": "r²SCAN+rVV10", "program": "dft", "energy_above_hull_meV_per_atom": 9, "magnetic_order": "none"}, "notes_on_the_results": {"notes": ["Every transition is moved up by 0.69 eV, which makes the least direct gap 3.60 eV, as in HSE06. The band gap in HSE06 is 3.57 eV, and without phonons nothing is absorbed between the two.", "The transition across r²SCAN+rVV10's least direct gap, at a point near k = (0.67, −0.33, 0.37), is allowed: its Kane energy 2|p|²/m is 1.07 eV, as a mean over polarisations (1.6 across c and 0.00 along c). That is summed over the 2 transitions within about 0.03 eV of the lowest.", "The polarisations' onsets lie close together: their spread, from where one reaches 1 per μm to where all do, is 0.04 eV.", "Up to 11 eV, the mean ε₂, smoothed by 0.1 eV, has 5 peaks, of which the lowest in energy and the most prominent are 8.7 at 3.8 eV, 5.5 at 5.8 eV, 4.5 at 6.5 eV and 6.1 at 7.9 eV.", "The remaining notes are on the crystal's structure and ground state.", "Learned potentials relaxed some other structures of this formula and put them higher, and DFT didn't calculate them, so one may still be lower."]}, "run_times": {"this_property": ["HSE06 single point with band energies (16 atoms, 32 k-points, bands at 4 k-points): 49 s on 16 vCPUs (Intel Xeon).", "r²SCAN+rVV10 single point with independent-particle optics (16 atoms, 48 k-points, 161 bands, k·p interpolation between the k-points): 52 s on 4 vCPUs (Intel Xeon).", "r²SCAN+rVV10 single point with independent-particle optics (16 atoms, 48 k-points, 1 k-point for the optics, 45 empty bands): 39 s on 4 vCPUs (Intel Xeon).", "Together these used 19 vCPU-minutes."]}}